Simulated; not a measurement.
{"formula": "ScAl(BO3)2", "space_group": "R-3", "property": "effective masses", "method": {"name": "r²SCAN without spin–orbit coupling or phonons, as the bare bands' conductivity masses, averaged over each edge's carriers at 300 K", "program": "The DFT code and BoltzTraP2 26.3.1"}, "notes": ["A carrier's mass is the harmonic mean over directions.", "The distance to the next band is the least at one k-point, among the states within 0.1 eV of the edge.", "Coordinates of k are in the reciprocal axes of the conventional cell.", "The remaining notes are on the crystal's structure and ground state.", "The gap in r²SCAN is typically 20 to 30% too narrow, by our tests."], "caution": "Some of these results are doubtful; see the notes after them.", "values": {"electron_mass_mₑ": 3.9, "electron_masses_by_direction_mₑ": {"in the ab plane": 2.9, "along c": 11}, "electron_density_of_states_mass_mₑ": 8.4, "effective_density_of_conduction_states_at_300_K_per_cm3": 6.1e+20, "conduction_bottom_at": "zone-boundary point k = (0, 0.5, 1)", "distance_to_the_next_conduction_band_eV": 0.1, "hole_mass_mₑ": 2.1, "hole_masses_by_direction_mₑ": {"in the ab plane": 1.9, "along c": 2.7}, "hole_density_of_states_mass_mₑ": 3.9, "effective_density_of_valence_states_at_300_K_per_cm3": 1.9e+20, "valence_top_at": "Γ", "distance_to_the_next_valence_band_eV": 0.0}, "structure": {"cell": {"a": 4.603, "c": 14.594}, "sites": [["Sc", "3a", 0, 0, 0], ["Al", "3b", 0, 0, 0.5], ["B", "6c", 0, 0, 0.2425], ["O", "18f", 0.0226, 0.3097, 0.2443]], "relaxed_in": "r²SCAN", "starting_structure": "a calculated one, made by putting other elements into a structure from the Materials Project or the Crystallography Open Database and relaxing it with the learned potential PET-OMat"}, "ground_state": {"method": "r²SCAN", "program": "dft", "energy_above_hull_meV_per_atom": 2, "magnetic_order": "none"}, "notes_on_the_results": {"notes": ["Two bands meet at the valence top."], "on_the_method": {"known_error": "We have no test on bands as narrow as its electrons', whose masses depend strongly on the functional, and whose real carriers often hop as small polarons, while in our tests the holes' masses of nine semiconductors were 13% off HSE06's."}}, "run_times": {"this_property": ["r²SCAN single point with band energies, 2 runs (10 atoms, 100 k-points): 3 s (bands at 1 k-point) and 11 s (bands at 114 k-points) on 4 vCPUs (AMD EPYC).", "r²SCAN single point with band energies, 4 runs (10 atoms, 100 k-points): from 5 s (bands at 301 k-points) to 6 s (bands at 320 k-points) on 16 vCPUs (AMD EPYC), summing to 23 s.", "BoltzTraP2, band interpolation and Boltzmann transport (10 atoms, 4 bands, 634 irreducible k-points): 9 s on 4 vCPUs (AMD EPYC).", "Together these used 7.7 vCPU-minutes."]}}